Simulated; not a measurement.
{"formula": "Ba3CaTc2N6", "space_group": "P-3m1", "property": "spin–orbit splittings at the band edges", "method": {"name": "r²SCAN with spin–orbit coupling", "program": "dft", "known_error": "In our tests on 11 semiconductors with no atom heavier than tellurium, r²SCAN's split-off energies were typically 5% under the measured ones (in Carrier and Wei, arXiv:cond-mat/0403409), while its gaps are usually too narrow, and its spin splittings have had only one test against measurement (Sakano et al., arXiv:1205.3005)."}, "notes": ["The bands, and so the gap, were made self-consistent with spin–orbit coupling, with no atom moved.", "The crystal has an inversion, which with time reversal keeps every level twofold, so no band's spins are split.", "Coordinates of k are in the reciprocal axes of the conventional cell.", "The remaining notes are on the crystal's structure and ground state.", "The gap in r²SCAN is typically 20 to 30% too narrow, by our tests."], "structure": {"cell": {"a": 6.249, "c": 7.242}, "sites": [["Ba", "1a", 0, 0, 0], ["Ba", "2d", "1/3", "2/3", 0.299], ["Ca", "1b", 0, 0, 0.5], ["Tc", "2d", "1/3", "2/3", 0.7639], ["N", "6i", 0.1733, 0.8267, 0.7147]], "relaxed_in": "r²SCAN", "starting_structure": "a calculated one from the Alexandria database"}, "values": {"r²SCAN_gap_without_the_coupling_eV": 1.29, "r²SCAN_gap_with_the_coupling_eV": 1.26, "valence_top_at": "near k = (0, 0, 0.33)", "conduction_bottom_at": "A", "valence_spin_splitting_meV": 0, "valence_spin_splitting_coefficient_α_eV_Å": 0, "conduction_spin_splitting_meV": 0, "conduction_spin_splitting_coefficient_α_eV_Å": 0}, "ground_state": {"method": "r²SCAN", "program": "dft", "energy_above_hull_meV_per_atom": 0, "magnetic_order": "none"}, "notes_on_the_results": {"notes": ["Without the coupling, neither edge is a threefold level that lies clear of the other bands, so no split-off energy is given."]}, "run_times": {"this_property": ["r²SCAN+SOC single point with band energies (12 atoms, 4×4×4 k-mesh, with a search for the band edges over many further k-points): 21 s on 16 vCPUs (Intel Xeon)."]}}